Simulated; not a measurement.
{"formula": "La2MgPt2Zn3", "space_group": "Cm", "property": "electric field gradients and quadrupole couplings", "method": {"name": "r²SCAN", "program": "dft", "known_error": "These runs use's own PAW data, which differ from the ground state's."}, "notes": ["The gradients are for atoms at rest. Vzz is the tensor's principal value of largest size. A coupling is the size of eQVzz/h, for the isotope's tabulated quadrupole moment Q (Stone, IAEA, INDC(NDS)-0833, 2021). A site's number counts its element's sites in the structure's order.", "Spin–orbit coupling is left out, which can move the gradients at and beside Pt. In our tests it moved some heavy elements' by next to nothing, and Bi's in Bi₂Se₃ by over half."], "caution": "Some of these results are doubtful; see the notes after them.", "values": {"sites": {"La1": {"Vzz_1e21_V_per_m2": 9.24, "asymmetry": 0.39, "isotope": "139La", "quadrupole_coupling_size_MHz": 46.0, "highest_NQR_line_MHz": 9.71}, "La2": {"Vzz_1e21_V_per_m2": 8.16, "asymmetry": 0.19, "isotope": "139La", "quadrupole_coupling_size_MHz": 40.7, "highest_NQR_line_MHz": 8.68}, "Mg": {"Vzz_1e21_V_per_m2": 0.92, "asymmetry": 0.94, "isotope": "25Mg", "quadrupole_coupling_size_MHz": 4.45, "highest_NQR_line_MHz": 1.19}, "Pt1": {"Vzz_1e21_V_per_m2": 38.6, "asymmetry": 0.36, "Vzz_axis": "along a (towards a neighbouring La)"}, "Pt2": {"Vzz_1e21_V_per_m2": 35.3, "asymmetry": 0.53, "Vzz_axis": "along a (towards a neighbouring La)"}, "Zn1": {"Vzz_1e21_V_per_m2": -2.39, "asymmetry": 0.77, "isotope": "67Zn", "quadrupole_coupling_size_MHz": 7.04, "highest_NQR_line_MHz": 1.93}, "Zn2": {"Vzz_1e21_V_per_m2": -1.6, "asymmetry": 0.14, "isotope": "67Zn", "quadrupole_coupling_size_MHz": 4.73, "highest_NQR_line_MHz": 1.41}, "Zn3": {"Vzz_1e21_V_per_m2": 2.03, "asymmetry": 0.66, "isotope": "67Zn", "quadrupole_coupling_size_MHz": 5.98, "highest_NQR_line_MHz": 1.67}}}, "structure": {"cell": {"a": 10.156, "b": 4.228, "c": 7.792, "beta": 90.8}, "sites": [["La", "2a", 0, 0, 0], ["La", "2a", 0.1301, 0, 0.522], ["Mg", "2a", 0.4068, 0, 0.3138], ["Pt", "2a", 0.2821, 0, 0.004], ["Pt", "2a", 0.8451, 0, 0.5169], ["Zn", "2a", 0.414, 0, 0.7075], ["Zn", "2a", 0.7148, 0, 0.2086], ["Zn", "2a", 0.7163, 0, 0.817]], "relaxed_in": "r²SCAN", "starting_structure": "a calculated one from the Open Quantum Materials Database"}, "ground_state": {"method": "r²SCAN", "program": "dft", "energy_above_hull_meV_per_atom": 24, "magnetic_order": "none"}, "notes_on_the_results": {"notes": ["By Löwdin's projections in the DFT code, Pt1's d orbitals hold 9.20 electrons, and dxy + dx²−y² − (dxz + dyz)/2 − dz² is +0.07, with z along the axis of Vzz; Pt2's d orbitals hold 9.21 electrons, and dxy + dx²−y² − (dxz + dyz)/2 − dz² is +0.08, with z along the axis of Vzz. These counts move charge from anions to cations, so they compare only between sites with like neighbours, and to about 0.03 electron. A positive imbalance makes Vzz more positive, but uneven p orbitals, which aren't counted, often outweigh it.", "The gradient at Pt1 and Pt2 is what is left of large parts that cancel.", "At La1, La2, Mg, Zn1, Zn2 and Zn3, a coarser mesh of k-points may change the gradient by up to a quarter, or by 0.04 × 10²¹ V/m² where it is small.", "We haven't compared a gradient at Pt1 and Pt2 with measurement, so the known error doesn't cover it.", "Where the asymmetry is near 1, Vzz's sign and axis say little."]}, "run_times": {"this_property": ["r²SCAN single point with electric field gradients (8 atoms, 2,520 k-points): 2.0 min on 16 vCPUs (Intel Xeon).", "r²SCAN single point with electric field gradients on a coarser k-mesh as a check (8 atoms, 1,080 k-points): 2.3 min on 4 vCPUs (Intel Xeon).", "r²SCAN single point (8 atoms, 540 k-points): 23 s on 16 vCPUs (AMD EPYC).", "Together these used 47 vCPU-minutes."]}}